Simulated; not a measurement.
{"formula": "CoS2", "space_group": "Pa-3", "property": "a calculation that gave no result", "of": "relaxed structure and ground state", "method": {"name": "r²SCAN0", "program": "dft", "in_general": "The crystal is relaxed with density functional theory in a plane-wave PAW code, using r²SCAN0, a hybrid of r²SCAN with a quarter of exact exchange, with spin. DFT starts from a learned potential's guess (PET-MAD or PET-OMat) where that lies near the starting structure, and from the starting structure too where the guess goes far. A few collinear magnetic orders are tried wherever a moment survives, and the relaxation keeps the starting symmetry unless such an order lowers it. All this is at 0 K, for perfectly ordered crystals, without zero-point energy, spin–orbit coupling, a Hubbard U or long-range dispersion forces. Here r²SCAN relaxes each crystal first and searches its magnetic orders. r²SCAN0 then relaxes it again on a coarser k-mesh, and its energy is corrected to the usual mesh by the change that r²SCAN shows between the two. In HSE06, where we tested it, that leaves an error of about 2 meV per atom in an insulator, and up to 20 in a metal. Where both functionals give a crystal no moments and a gap of over 0.15 eV, and r²SCAN shows that the coarser mesh displaces its structure, that is corrected in the same way."}, "notes": ["Its times may leave out other runs that it had begun."], "structure": {"relaxed_in": null, "starting_structure": "a measured one from the Crystallography Open Database", "before_relaxation": {"space_group": "Pa-3", "cell": {"a": 5.538}, "sites": [["Co", "4a", 0, 0, 0], ["S", "8c", 0.3899, 0.3899, 0.3899]]}}, "notes_on_the_results": {"notes": ["The electrons lost their state as the crystal relaxed in r²SCAN0."]}, "run_times": {"this_calculation": ["r²SCAN single point, 6 runs (12 atoms): from 5 s (54 k-points, spin-polarised) to 10 s (256 k-points, spin-polarised, light settings) on 4 vCPUs (AMD EPYC), summing to 47 s.", "r²SCAN single point, 12 runs (spin-polarised): from 7 s (12 atoms, 250 k-points, light settings) to 29 s (24 atoms, 294 k-points) on 16 vCPUs, summing to 3.3 min.", "r²SCAN relaxation, 3 runs (spin-polarised): from 6 s (12 atoms, 250 k-points, 6 steps) to 96 s (24 atoms, 144 k-points, 6 steps) on 16 vCPUs, summing to 2.0 min.", "r²SCAN+U single point, 15 runs (12 atoms): from 4 s (32 k-points, spin-polarised, light settings) to 13 s (54 k-points, spin-polarised) on 4 vCPUs (AMD EPYC), summing to 2.0 min.", "r²SCAN+U single point, 7 runs (spin-polarised): from 7 s (12 atoms, 250 k-points, light settings) to 68 s (24 atoms, 128 k-points, light settings) on 16 vCPUs, summing to 3.4 min.", "r²SCAN+U search for the lowest filling of the orbitals, 2 runs (12 atoms, 3×3×3 k-mesh, spin-polarised, light settings): 4 to 10 s each on 4 vCPUs (AMD EPYC).", "r²SCAN0 single point, 5 runs (12 atoms, 5×5×5 k-mesh, spin-polarised): 98 s to 21 min each on 16 vCPUs, summing to 31 min.", "PBEsol+U single point, 8 runs (12 atoms, 3×3×3 k-mesh, spin-polarised): 4 to 9 s each on 4 vCPUs (AMD EPYC), summing to 43 s.", "PBEsol+U search for the lowest filling of the orbitals, 2 runs (12 atoms, 3×3×3 k-mesh, spin-polarised, light settings): 3 to 29 s each on 4 vCPUs (AMD EPYC).", "PBEsol+U single point (12 atoms, 3×3×3 k-mesh, spin-polarised): 9 s on 4 vCPUs (AMD EPYC).", "r²SCAN0 single point (12 atoms, 5×5×5 k-mesh, spin-polarised): 3.9 min on 16 vCPUs (Intel Xeon).", "r²SCAN0 relaxation (12 atoms, 5×5×5 k-mesh, spin-polarised, 5 steps): 5.9 min on 16 vCPUs (AMD EPYC).", "Together these used 14 vCPU-hours."]}}